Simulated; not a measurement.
{"formula": "CuWO4", "space_group": "P-1", "property": "the elastic constants, and the bulk, shear and Young's moduli, in a hybrid", "method": {"name": "small strains in a hybrid, starting from the crystal as relaxed in r²SCANh", "program": "dft", "run_in": "r²SCANh", "as_run": ["The DFT code strained the relaxed crystal in r²SCANh. Its stresses aren't corrected for its coarse k-mesh, since we make no such correction for a magnetic insulator."], "by_quantity": ["bulk modulus: r²SCANh, Hill's mean"], "in_general": "The crystal is strained slightly along each independent direction, in the hybrid that relaxed it and its own magnetic order. Each cell's atoms are relaxed on a coarse k-mesh, and r²SCAN's change of stress on a fine one corrects for that, except in a magnetic or correlated insulator, or where a strain nearly closes r²SCAN's gap. The moduli are Hill's means at 0 K. The DFT code relaxes the crystal and each strained cell's atoms, and gives the stresses. Our own scripts combine them and fit the constants."}, "notes": ["The DFT code strained the relaxed crystal in r²SCANh. Its stresses aren't corrected for its coarse k-mesh, since we make no such correction for a magnetic insulator."], "caution": "Some of these results are doubtful; see the notes after them.", "structure": {"cell": {"a": 4.718, "b": 4.862, "c": 5.859, "alpha": 87.98, "beta": 82.02, "gamma": 87.05}, "sites": [["Cu", "2i", 0.006, 0.2466, 0.3436], ["W", "2i", 0.4775, 0.2553, 0.8274], ["O", "2i", 0.2348, 0.9026, 0.3801], ["O", "2i", 0.25, 0.429, 0.6494], ["O", "2i", 0.2843, 0.949, 0.9103], ["O", "2i", 0.2864, 0.4292, 0.1204]], "relaxed_in": "r²SCANh", "starting_structure": "a measured one from the Crystallography Open Database"}, "values": {"bulk_modulus_in_GPa": 122, "shear_modulus_in_GPa": 60, "Young's_modulus_in_GPa": 154}, "notes_on_the_results": {"notes": ["Elastic constants in GPa (atoms relaxed under strains of about 1%, x along a and y in the plane of a and b): C₁₁ = 201, C₁₂ = 112, C₁₃ = 111, C₂₂ = 297, C₂₃ = 116, C₃₃ = 203, C₄₄ = 81.6, C₅₅ = 58.7, C₆₆ = 76.7, C₁₄ = −6.8, C₁₅ = −56.6, C₁₆ = −38.8, C₂₄ = −21.6, C₂₅ = −23.9, C₂₆ = −57.8, C₃₄ = −30.1, C₃₅ = −48.7, C₃₆ = −13.5, C₄₅ = 6.0, C₄₆ = 1.1, C₅₆ = −2.2.", "A polycrystal, by Hill's mean: bulk modulus 122 GPa, shear modulus 59.5 GPa, Young's modulus 154 GPa, Poisson's ratio 0.29. The crystal is so anisotropic that the mean is only a rough guide, since Reuss's and Voigt's bounds put the bulk modulus between 91.5 and 153 GPa."]}, "run_times": {"this_calculation": ["r²SCANh relaxation in a fixed cell for the elastic constants, 13 runs (24 atoms, 24 k-points, spin-polarised): from 50 s to 3.2 min (both of those: 5 steps) on 16 vCPUs, summing to 23 min."]}}